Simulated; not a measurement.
{"formula": "Ge2ON2", "space_group": "Cmc2_1", "property": "band gap", "method": {"name": "HSE06, without phonons or spin–orbit coupling, but for the values that name the coupling", "program": "dft", "known_error": "In our tests on crystals other than halides to which it gave 4 to 6 eV, HSE06 missed 14 measured band gaps by 0.4 eV on average, nearly always too narrow, and 28 edges of absorption by as much, either way."}, "notes": ["The remaining notes are on the crystal's structure and ground state.", "A crystal with this formula and space group has been made, but this one began from another, predicted structure, and needn't have the same arrangement of atoms."], "caution": "The crystal's structure or ground state is in some doubt; see the notes after the results.", "structure": {"cell": {"a": 3.063, "b": 17.638, "c": 4.841}, "sites": [["Ge", "4a", 0, 0.0574, 0], ["Ge", "4a", 0, 0.2912, 0.3074], ["O", "4a", 0, 0.0337, 0.3534], ["N", "4a", 0, 0.2271, 0.6136], ["N", "4a", 0, 0.3901, 0.4239]], "relaxed_in": "r²SCAN", "starting_structure": "a calculated one from the Materials Project"}, "values": {"band_gap_eV": 4.12, "gap_type": "direct", "valence_top_at": "Γ", "conduction_bottom_at": "Γ", "least_direct_gap_eV": 4.12, "band_gap_with_spin_orbit_eV": 4.12}, "ground_state": {"method": "r²SCAN", "program": "dft", "energy_above_hull_meV_per_atom": 34, "band_gap_eV": 3.08, "magnetic_order": "none"}, "notes_on_the_results": {"notes": ["Spin–orbit coupling doesn't change the gap in r²SCAN on this structure, and so is taken not to change HSE06's.", "The remaining notes are on the crystal's structure and ground state.", "The crystal's relaxation moved far from the starting structure.", "Another structure of this formula, a measured one (COD 1001224) in space group Cmc2_1 too but with its atoms arranged differently, lies 30 meV per atom below the crystal."]}, "run_times": {"this_property": ["HSE06 single point with band energies (10 atoms, 48 k-points, bands at 1 k-point): 19 s on 16 vCPUs (Intel Xeon).", "r²SCAN+SOC single point with band energies (10 atoms, 80 k-points, with a search for the band edges over many further k-points): 30 s on 16 vCPUs (Intel Xeon).", "Together these used 13 vCPU-minutes.", "Of these, the runs added for a study of the band edges with spin–orbit coupling (methods run: r²SCAN+SOC) used 8.0 vCPU-minutes.", "A calculation may also rest on runs that weren't added for it."]}}